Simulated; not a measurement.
{"formula": "In2O3", "space_group": "Pbca", "property": "Seebeck coefficient against doping and temperature", "of": {"carriers": "holes"}, "method": {"name": "Boltzmann equation at a constant relaxation time, on r²SCAN's bands with spin–orbit coupling", "program": "The DFT code and BoltzTraP2 26.3.1", "known_error": "In our only tests with gaps over 1 eV in r²SCAN, on three oxides and TiCoSb, whose gaps reach 2.2 eV, it fell short of all 14 measured coefficients, typically by a third. Our checks add no k-points between the lines that a note describes, so a value can occasionally be off by several times what they show, above all where many bands cross near an edge, as in a supercell."}, "notes": ["Each mass is that of one parabolic band with as many holes and the same conductivity or Seebeck coefficient.", "The values without an axis are for grains of all orientations side by side.", "While one sign of carrier conducts, the coefficient depends on how the relaxation time changes with energy, and not on its length. The second set of values has scattering in proportion to the density of states, which in doped crystals missed measurements by more, nearly always falling short, and sometimes had the wrong sign.", "Doping only moves the Fermi level in the static crystal's bands, which is crude at 10²¹ per cm³. Phonon drag and polarons are left out, and whether the crystal can be so doped or so heated isn't calculated.", "The remaining notes are on the crystal's structure and ground state.", "A real form can lie above another if it is made at high pressure or temperature. DFT can also misrank two forms, as r²SCAN puts rutile above anatase, and hcp Co above bcc.", "The gap of an oxide of Zn, Cd, In or tetravalent Sn in r²SCAN is often half the real one."], "caution": "Some of these results are doubtful; see the notes after them.", "values": {"net_doping_per_cm3": [1e+18, 1e+19, 1e+20, 1e+21], "seebeck_coefficient_microvolt_per_K": {"300 K": [841, 642, 444, 246], "600 K": [894, 695, 497, 298], "900 K": [920, 726, 528, 330]}, "seebeck_coefficient_with_scattering_by_density_of_states_microvolt_per_K": {"300 K": [818, 619, 421, 229], "600 K": [895, 697, 498, 302], "900 K": [null, 712, 540, 343]}, "seebeck_coefficient_by_axis_microvolt_per_K": {"a": {"300 K": [843, 644, 446, 248], "600 K": [889, 691, 492, 293], "900 K": [909, 716, 518, 319]}, "b": {"300 K": [843, 644, 446, 247], "600 K": [897, 698, 500, 301], "900 K": [926, 731, 532, 334]}, "c": {"300 K": [null, null, null, null], "600 K": [null, null, null, null], "900 K": [null, null, null, null]}}, "conductivity_over_relaxation_time_1e18_per_ohm_m_s": {"300 K": [0.0039, 0.039, 0.39, 3.7], "600 K": [null, null, null, null], "900 K": [null, null, null, null]}, "conductivity_over_relaxation_time_by_axis_1e18_per_ohm_m_s": {"a": {"300 K": [0.0034, 0.034, 0.34, 3.2], "600 K": [0.0023, 0.023, 0.23, 2.2], "900 K": [0.0018, 0.018, 0.18, 1.7]}, "b": {"300 K": [0.005, 0.05, 0.49, 4.8], "600 K": [0.0034, 0.034, 0.34, 3.3], "900 K": [0.0028, 0.028, 0.28, 2.7]}, "c": {"300 K": [null, null, null, null], "600 K": [null, null, null, null], "900 K": [null, null, null, null]}}, "fermi_level_below_the_valence_band_top_eV": {"300 K": [-0.2, -0.14, -0.08, -0.02], "600 K": [-0.45, -0.33, -0.21, -0.09], "900 K": [-0.71, -0.53, -0.36, -0.17]}, "conductivity_mass_in_electron_masses": {"300 K": [7.2, 7.2, 7.3, 7.6], "600 K": [null, null, null, null], "900 K": [null, null, null, null]}, "seebeck_mass_in_electron_masses": {"300 K": [15, 15, 15, 14], "600 K": [11, 11, 11, 11], "900 K": [9.4, 9.4, 9.4, 9.3]}, "highest_power_factor_over_relaxation_time_1e10_W_per_m_K2_s": {"300 K": 22, "600 K": null, "900 K": null}, "doping_at_that_power_factor_per_cm3": {"300 K": 1e+21, "600 K": null, "900 K": null}, "seebeck_coefficient_at_that_power_factor_microvolt_per_K": {"300 K": 246, "600 K": null, "900 K": null}, "gap_of_these_bands_eV": 1.7}, "structure": {"cell": {"a": 5.515, "b": 5.701, "c": 15.948}, "sites": [["In", "8c", 0.0001, 0.2026, 0.0707], ["In", "8c", 0.0025, 0.2432, 0.8182], ["O", "8c", 0.141, 0.1218, 0.2018], ["O", "8c", 0.1468, 0.6588, 0.5523], ["O", "8c", 0.2058, 0.5246, 0.8753]], "relaxed_in": "r²SCAN", "starting_structure": "a calculated one from the Materials Project"}, "ground_state": {"method": "r²SCAN", "program": "dft", "energy_above_hull_meV_per_atom": 32, "magnetic_order": "none"}, "notes_on_the_results": {"notes": ["The holes are so heavy that they may hop rather than move in bands, which the calculation assumes.", "The bands have a gap of 1.70 eV, against a gap of 1.70 eV without spin–orbit coupling.", "The sums count the calculated bands' states within 1.2 eV of the band edges, with BoltzTraP2's limit on the Fermi function's argument (fd._FD_XMAX) set to 60. For the second set, our script finds the mean squared velocity at each energy in bins of 0.005 meV, on up to eight randomly shifted k-meshes.", "BoltzTraP2 interpolated the bands from 423 k-points that symmetry leaves distinct, and misses further points near the edges by about 2 meV. The crystal's lattice planes lie up to 15.9 Å apart, so each k-point near a band edge was put on a line of 16 across the zone, at right angles to those planes. As a check, the sums were repeated with lines of half as many, and with a Fourier series that is smoother from one line to the next, each time with other random shifts. That changes the given tables of Seebeck coefficients and conductivities by 4% or less, with a coefficient's size taken as at least 86 μV/K and at most 500. Any that it changes by over 5%, or doesn't give, is null, as is an axis's coefficient wherever its conductivity is. So is any mass or power factor that rests on one, or itself changes by over 10%, or whose best doping isn't settled.", "At 900 K and light doping, the undoped crystal's own electrons and holes shrink the second set's values, or even reverse their sign. Those values then hang on the gap.", "The highest power factor is sought among the dopings of 10¹⁷ to 10²¹ per cm³ that give the coefficient the carriers' own sign, and leave the Fermi level within 0.5 eV of the gap. At 300 K it is still rising at one of those limits.", "The remaining notes are on the crystal's structure and ground state.", "The crystal lies 32 meV per atom above another structure of this formula, a measured one (COD 2310009) in space group Ia-3."]}, "run_times": {"this_property": ["r²SCAN+SOC single point with band energies, 3 runs (40 atoms, 18 k-points): from 28 s (bands at 28 k-points) to 90 s (bands at 66 k-points) on 16 vCPUs, summing to 3.0 min.", "r²SCAN+SOC single point with band energies, 3 runs (40 atoms, 18 k-points): from 3.8 min (bands at 114 k-points) to 6.9 min (bands at 115 k-points) on 16 vCPUs (Intel Xeon), summing to 16 min.", "BoltzTraP2, band interpolation and Boltzmann transport, 3 runs (40 atoms, 34 bands): from 33 s (230 irreducible k-points) to 50 s (423 irreducible k-points) on 4 vCPUs (AMD EPYC), summing to 2.0 min.", "Together these used 5.1 vCPU-hours."]}}